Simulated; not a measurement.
{"formula": "Ca2SiSe4", "space_group": "Pnma", "property": "electronic permittivity and Born charges", "method": {"name": "HSE06 perturbation theory, with the ions held, on the structure from r²SCAN+rVV10", "program": "dft", "known_error": "In our tests of HSE06 on 19 crystals without moments, the electronic permittivity was typically 2% from the measured one, and at worst 35% too low."}, "notes": ["Those differ slightly, which adds to the error of any difference between the runs, and can by itself fail a check.", "The indices and the reflectance, at normal incidence, hold well below the gap and above the vibrations, and the polarisability is by Clausius and Mossotti's relation. A single permittivity is a mean over directions, and the single index and the reflectance follow from the mean electronic permittivity. The principal indices are listed lowest first, and the birefringence is their spread.", "Tensors have x along a and y in the plane of a and b, and a Born tensor is that of the atom at its site's listed position, with a row for each direction of the field. An element's sites are numbered in the structure's order.", "The structure's stability wasn't tested in HSE06.", "The remaining notes are on the crystal's structure and ground state.", "The gap in r²SCAN+rVV10 is typically 20 to 30% too narrow, by our tests."], "caution": "Some of these results are doubtful; see the notes after them.", "values": {"electronic_permittivity": 4.6, "refractive_index": 2.14, "principal_refractive_indices": [2.113, 2.116, 2.203], "birefringence": 0.09, "reflectance_below_the_gap": 0.132, "electronic_polarisability_Å3_per_formula_unit": 25.4, "electronic_permittivity_tensor": [[4.48, 0, 0], [0, 4.46, 0], [0, 0, 4.85]], "born_charges_e": [{"site": "Ca1", "mean": 2.22, "tensor": [[1.77, -0.7, 0.2], [-0.54, 2.3, -0.4], [-0.06, 0.03, 2.59]]}, {"site": "Ca2", "mean": 2.47, "tensor": [[2.76, 0, 0.1], [0, 2.49, 0], [-0.16, 0, 2.17]]}, {"site": "Si", "mean": 2.51, "tensor": [[2.18, 0, 0.01], [0, 2.28, 0], [0.02, 0, 3.06]]}, {"site": "Se1", "mean": -1.76, "tensor": [[-2.24, 0, -0.06], [0, -1.35, 0], [0.03, 0, -1.7]]}, {"site": "Se2", "mean": -1.87, "tensor": [[-1.39, 0, -0.06], [0, -1.32, 0], [-0.03, 0, -2.88]]}, {"site": "Se3", "mean": -1.79, "tensor": [[-1.54, 0.3, 0.05], [0.32, -2.2, -0.01], [0, 0.01, -1.62]]}]}, "structure": {"cell": {"a": 14.038, "b": 8.527, "c": 6.521}, "sites": [["Ca", "4a", 0, 0, 0], ["Ca", "4c", 0.2275, 0.25, 0.4767], ["Si", "4c", 0.4074, 0.25, 0.9005], ["Se", "4c", 0.0586, 0.25, 0.7297], ["Se", "4c", 0.4085, 0.25, 0.2464], ["Se", "8d", 0.1702, 0.5399, 0.2606]], "relaxed_in": "r²SCAN+rVV10", "starting_structure": "a calculated one from the Materials Project"}, "ground_state": {"method": "r²SCAN+rVV10", "program": "dft", "energy_above_hull_meV_per_atom": 8, "magnetic_order": "none"}, "notes_on_the_results": {"notes": ["The field's k-mesh was a little too coarse. So HSE06's response is corrected by two thirds of the change that r²SCAN shows from that mesh to a converged one, since HSE06's electronic permittivity changed by about that share in our tests. Uncorrected, the mean electronic permittivity is 4.55.", "The remaining notes are on the crystal's structure and ground state.", "Learned potentials relaxed some other structures of this formula and put them higher, and DFT didn't calculate them, so one may still be lower."]}, "run_times": {"this_property": ["HSE06 single point (28 atoms, 8 k-points): 45 s on 16 vCPUs (AMD EPYC).", "HSE06 DFPT permittivity and Born charges with their ground state (28 atoms, 8 k-points): 33 min on 32 vCPUs (AMD EPYC).", "r²SCAN DFPT permittivity and Born charges with their ground state (28 atoms, 8 k-points): 3.9 min on 16 vCPUs (AMD EPYC).", "r²SCAN DFPT permittivity and Born charges with their ground state (28 atoms, 24 k-points, further k-points of its own for the field's response): 1.9 min on 16 vCPUs (AMD EPYC).", "Together these used 19 vCPU-hours."]}}